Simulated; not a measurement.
{"formula": "MoCrB2", "space_group": "I4_1md", "property": "orbital make-up of the electronic states", "method": {"name": "r²SCAN, with Löwdin's projections of the states", "program": "our DFT code", "known_error": "In our tests on 61 crystals, our DFT code and VASP agreed within 0.05 eV on a centre and 1 point on a share nine times in ten, but another choice of orbitals often changes a share by 10 to 60% of itself, and typically moves a centre by 0.1 eV, or by 0.3 for an early metal's d and 0.7 for a metal's p."}, "notes": ["Our DFT code projects the states on free atoms' orbitals, made orthogonal by Löwdin's method, and our own script averages over energy, so counts and shares are approximate.", "A shell's centre is the mean energy of the middle 80% of its filled states, over all its element's atoms, and its marks are the means around their 10% and 90% points. Its count includes its share of the bonds, so a formally empty shell has one too.", "Energies are from the Fermi level, and states are counted down to −17 eV. A shell may have gaps between its marks, so its centre is a mean and needn't be a level. Weight in a distant band can pull a mark far out, and the centre too.", "Densities of states are of both spins, and are converged to about 5%, except beside narrow peaks and in dips. Those at the Fermi level are averaged over about 0.1 eV, so beside a steep edge they take in its tail.", "The rest of the states lies in shells that aren't named, such as most elements' outer s, or in no orbital, as between the atoms. Most metals' empty p shells aren't projected on, so their neighbours' counts and shares take in part of that weight.", "The remaining notes are on the crystal's structure and ground state.", "r²SCAN puts the magnetic metals Cr, Fe and Co too low in energy beside many of their compounds, so one that has been made can seem unstable, most of all where that element is among its competing phases.", "r²SCAN can give a metal moments that are too large, or that the real one lacks, and can choose the wrong order."], "values": {"filled_shells": {"Mo 4d": {"electrons_per_atom": 5.1, "centre_eV": -3.79, "lower_mark_eV": -7.8, "upper_mark_eV": -0.9}, "Cr 3d": {"electrons_per_atom": 5.1, "centre_eV": -2.7, "lower_mark_eV": -6.1, "upper_mark_eV": -0.5}, "B 2p": {"electrons_per_atom": 2.5, "centre_eV": -5.27, "lower_mark_eV": -9.5, "upper_mark_eV": -2.6}}, "states_at_the_fermi_level_per_eV_per_atom": 0.48, "mean_states_per_eV_per_atom_in_ranges_from_the_fermi_level": {"−1.5 to 0 eV": 0.4, "−0.3 to 0 eV": 0.39, "0 to 0.3 eV": 0.54, "0 to 1.5 eV": 0.63}, "shares_at_the_fermi_level_percent": {"Cr 3d": 58, "Mo 4d": 29, "B 2p": 10, "the rest": 3}, "states_at_the_fermi_level_per_eV_per_atom_of_its_element": {"Mo 4d": 0.57, "Cr 3d": 1.12, "B 2p": 0.092}}, "structure": {"cell": {"a": 3.037, "c": 16.335}, "sites": [["Mo", "4a", 0, 0, 0], ["Cr", "4a", 0, 0, 0.394], ["B", "4a", 0, 0, 0.5446], ["B", "4a", 0, 0, 0.8565]], "relaxed_in": "r²SCAN", "starting_structure": "a calculated one from the Open Quantum Materials Database"}, "ground_state": {"method": "r²SCAN", "program": "our DFT code", "energy_above_hull_meV_per_atom": 29, "magnetic_order": "antiferromagnetic"}, "notes_on_the_results": {"notes": ["Within 1.5 eV of the Fermi level the density of states, per eV and atom and averaged over about 0.1 eV, is highest (0.81) at the upper end of that range. Within 1.5 eV of the Fermi level it is lowest (0.21) at −1.35 eV."]}, "run_times": {"this_property": ["Our DFT code, r²SCAN single point with density of states (16 atoms, 360 k-points, 1,920-point k-mesh for the density of states, spin-polarised): 2.0 min on 16 vCPUs (AMD EPYC)."]}}